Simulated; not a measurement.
{"formula": "C13H20BNO2", "space_group": "P-1", "property": "orbital make-up of the electronic states", "method": {"name": "r²SCAN+rVV10, with Löwdin's projections of the states", "program": "our DFT code", "known_error": "In our tests on 61 crystals, our DFT code and VASP agreed within 0.05 eV on a centre and 1 point on a share nine times in ten, but another choice of orbitals often changes a share by 10 to 60% of itself, and typically moves a centre by 0.1 eV, or by 0.3 for an early metal's d and 0.7 for a metal's p."}, "notes": ["Our DFT code projects the states on free atoms' orbitals, made orthogonal by Löwdin's method, and our own script averages over energy, so counts and shares are approximate.", "A shell's centre is the mean energy of the middle 80% of its filled states, over all its element's atoms, and its marks are the means around their 10% and 90% points. Its count includes its share of the bonds, so a formally empty shell has one too.", "What a shell has below the lowest energy that is counted, as in the 2s bands of N, O and F, is left out, so its count can be short.", "Energies are from the valence-band top, and states are counted down to −12 eV. A shell may have gaps between its marks, so its centre is a mean and needn't be a level. Weight in a distant band can pull a mark far out, and the centre too.", "The shares of the highest filled and the lowest empty state are means over any states that are degenerate with them. Those within 0.3 eV can differ, since a flatter band nearby can outweigh that state.", "The rest of the states lies in shells that aren't named, such as most elements' outer s, or in no orbital, as between the atoms.", "The remaining notes are on the crystal's structure and ground state.", "In a crystal of molecules, the gap in r²SCAN+rVV10 was typically 35 to 45% narrower than by G₀W₀ in our tests."], "structure": {"cell": {"a": 8.874, "b": 9.204, "c": 9.288, "alpha": 63.64, "beta": 79.23, "gamma": 60.71}, "sites": [["C", "2i", 0.0258, 0.2592, 0.1639], ["C", "2i", 0.0333, 0.9888, 0.177], ["C", "2i", 0.0904, 0.1206, 0.1108], ["C", "2i", 0.0906, 1.0031, 0.7062], ["C", "2i", 0.0975, 0.7328, 0.7191], ["C", "2i", 0.1578, 0.863, 0.6543], ["C", "2i", 0.1625, 0.5049, 0.2919], ["C", "2i", 0.2095, 0.5146, 0.4361], ["C", "2i", 0.297, 0.8497, 0.5332], ["C", "2i", 0.3102, 0.4875, 0.1762], ["C", "2i", 0.4307, 0.2341, 0.8066], ["C", "2i", 0.4432, 0.0812, 0.7721], ["C", "2i", 0.4761, 0.3173, 0.2574], ["H", "2i", 0.0719, 0.3609, 0.1144], ["H", "2i", 0.0841, 0.8801, 0.1366], ["H", "2i", 0.0413, 0.6235, 0.2297], ["H", "2i", 0.1039, 0.5279, 0.5198], ["H", "2i", 0.1372, 0.1048, 0.6556], ["H", "2i", 0.148, 0.6248, 0.6775], ["H", "2i", 0.1424, 0.3841, 0.3332], ["H", "2i", 0.1851, 0.1154, 0.0183], ["H", "2i", 0.2243, 0.6386, 0.3941], ["H", "2i", 0.261, 0.8436, 0.4307], ["H", "2i", 0.2812, 0.4806, 0.0704], ["H", "2i", 0.3216, 0.9672, 0.4904], ["H", "2i", 0.3306, 0.6087, 0.1309], ["H", "2i", 0.3044, 0.2997, 0.8553], ["H", "2i", 0.3704, 0.0114, 0.8547], ["H", "2i", 0.4208, 0.0218, 0.2199], ["H", "2i", 0.4197, 0.699, 0.8273], ["H", "2i", 0.4469, 0.5688, 0.6388], ["H", "2i", 0.4574, 0.1954, 0.3052], ["H", "2i", 0.4673, 0.8125, 0.1094], ["B", "2i", 0.3838, 0.3403, 0.5314], ["O", "2i", 0.3717, 0.1697, 0.6142], ["O", "2i", 0.4481, 0.3599, 0.6542], ["N", "2i", 0.465, 0.6828, 0.6024]], "relaxed_in": "r²SCAN+rVV10", "starting_structure": "a measured one from the Crystallography Open Database"}, "values": {"filled_shells": {"C 2p": {"electrons_per_atom": 2.9, "centre_eV": -4.6, "lower_mark_eV": -8.6, "upper_mark_eV": -1.3}, "H 1s": {"electrons_per_atom": 0.7, "centre_eV": -5.18, "lower_mark_eV": -9.8, "upper_mark_eV": -2.0}, "B 2p": {"electrons_per_atom": 1.4, "centre_eV": -4.75, "lower_mark_eV": -10.0, "upper_mark_eV": -1.4}, "O 2p": {"electrons_per_atom": 4.7, "centre_eV": -3.24, "lower_mark_eV": -7.7, "upper_mark_eV": -0.3}, "N 2p": {"electrons_per_atom": 3.6, "centre_eV": -5.96, "lower_mark_eV": -9.7, "upper_mark_eV": -1.9}}, "shares_within_0.3_eV_of_the_valence_band_top_percent": {"O 2p": 40, "C 2p": 32, "H 1s": 10, "N 2p": 8, "B 2p": 4, "the rest": 5}, "shares_within_0.3_eV_of_the_conduction_band_bottom_percent": {"C 2p": 88, "H 1s": 2, "N 2p": 1, "the rest": 8}, "shares_of_the_highest_filled_state_percent": {"O 2p": 41, "C 2p": 33, "H 1s": 10, "N 2p": 8, "B 2p": 3, "the rest": 4}, "shares_of_the_lowest_empty_state_percent": {"C 2p": 90, "H 1s": 1, "the rest": 8}}, "ground_state": {"method": "r²SCAN+rVV10", "program": "our DFT code", "energy_above_hull_meV_per_atom": 149, "magnetic_order": "none"}, "notes_on_the_results": {"notes": ["The remaining notes are on the crystal's structure and ground state.", "Its volume ends 6% smaller than in the measured structure from which it began. The calculation leaves out thermal and zero-point expansion."]}, "run_times": {"this_property": ["Our DFT code, r²SCAN+rVV10 single point with density of states (74 atoms, 48 k-points, 448-point k-mesh for the density of states): 2.2 min on 16 vCPUs (AMD EPYC)."]}}